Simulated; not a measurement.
{"film": "amorphous In–Ga–Zn oxide (In:Ga:Zn = 5:1:3)", "defect": "one Cl in place of an O", "series": "Cl atoms in place of O in amorphous In–Ga–Zn oxide (In:Ga:Zn = 5:1:3), from site to site", "method": "Plane-wave PAW DFT in our DFT code, at the one k-point (¼, ¼, ¼) and at the film's own fixed lattice. r²SCAN found the structures, with the middle of a smooth cutoff at 330 eV in the searches and then at 540 eV. HSE06, DD-PBE0 and HISS are single points at those structures, at 510 eV. DD-PBE0 has 1/ε∞ = 0.255 of exact exchange, by the film's calculated ε∞, and HISS is a double range-separated hybrid. An even number of electrons was relaxed without spin, and then tested for a lower magnetic state in r²SCAN, but not in the hybrids. \"HSE06, relaxed\" is no single point, but has each structure converged again in HSE06. At each charge DFT relaxed starting structures about the site. Where a first round of those gave a form of the wanted sort, with an even number of electrons, a learned potential proposed more. The lowest form of that sort was taken, which needn't be the lowest in the cell. Where hops were searched, it then settled, step by step, into any lower minimum that it reaches with its charge kept, either over less than 0.2 eV or, if that minimum is no hop away, by a way no higher than its lowest hop. The film wasn't annealed about it. At +1 it's the ion Cl⁻ at the chosen O's site, or within 2.5 Å of it. At −1, r²SCAN searched for a form that traps two further electrons on metals, of which one lies within 4.2 Å of that site or of the ion. Where there is none, or the level (+1/−1) lies over the conduction edge, it's a shallow donor as far as this search shows, and any such trap is at most metastable. Its starts had the ion at or beside its site, so that form and level are for an ion that has had no time to diffuse away. Parting into a neutral vacancy and a distant ion is often lower, and is estimated apart, where both were calculated. That adds the vacancy's formation energy to that of the added ion that is its cell's lowest in r²SCAN, with no interaction or barrier. Charge 0 wasn't searched, since all three traps of one electron that we tested gave it to the band in a larger cell. A formation energy has the Fermi level at the same method's conduction edge, counts Cl from ½Cl₂ and O from ½O₂ at rest, and has Kumagai and Oba's correction for a charge's images. A level (q/q′) is the Fermi level at which those charges' lowest forms tie. Unless they say otherwise, levels are counted from the same method's conduction edge in the perfect cell, with its atoms at rest, so a positive one is in the band. The valence edge is that cell's highest filled level, and a level under it means that the holes would rather be in the band. Two charges' forms may lie at different places, and what is calculated from both then includes the energy of that move. The edges are from a 2×2×2 mesh through Γ. Electrons that spread over more than a quarter of the atoms are the band's, and give no value. Atoms' charges and spins, lengths and harmonic wavenumbers are r²SCAN's, the last with all but the defect's own atoms held. A free energy adds the ideal gases, those atoms' modes and an O₂'s spin states, less the chosen O's three modes for each O of the film that those atoms include or replace, and no other change in the film's vibrations or edges. To see whether the glass itself had relaxed, each of r²SCAN's forms was undone and relaxed, which can miss a gain. A form one hop away wasn't, and may include one. It's the end of a hop that was recorded, and others may end lower. In, Ga and Zn count as bonded to O, F or N within 2.65, 2.35 and 2.5 Å, and to Cl within 0.35 more. Two anions are bonded within 2.1 Å, or 2.3 with Cl. A metal's count of O leaves out an added O₂. Its bond to O is broken or made if it passes that length by 0.15 Å on both sides. Coordinates are in Å from the middle of the defect's anions, or from the O that has most of a lone hole, as are a form's distances to the chosen site and to other forms. The film's change leaves out any atom that is added or taken out, with its bonds.", "film's_making": "The film is modelled by 6 cubic, periodic and stoichiometric cells of 168 atoms, with no surface and no hydrogen of their own. A learned potential cooled each from a melt, at 10 K/ps from 1,900 to 700 K, at no pressure. 2 more of this film's cells were dropped for beginning to crystallise. r²SCAN relaxed the cells to zero pressure, though a cube keeps a shear stress of about 1 GPa, and aged them: it put a vacancy (neutral, and +2) or a proton at each O, or a hydride beside each metal atom, relaxed, undid that and relaxed again, and kept any form that was over 0.04 eV lower with no O–O or metal–metal bond. A wider search can still find lower ones. A sputtered or ALD film isn't made so, and its structure may differ.", "known_errors": "At 30 sites of ten such defects in three compositions, r²SCAN's search was repeated with up to twice the starts and other random shakes. Of their 55 forms, 51 kept their energy within 0.05 eV. The other four differed by 0.3 to 0.5 eV (20 to 35% of r²SCAN's mean gap), two each way, so a search can miss a lower form. The two that fell were among the five traps beside F or Cl, so the level (+1/−1) may well be too high, there by 0.15 eV. In cells four times as large, relaxed again in r²SCAN at the lower cutoff and with no new search, 55 formation energies moved by 0.13 eV, and 39 levels by 0.12 (root mean squares; both about 9% of that gap). Those of charged added O, of two holes and of two trapped electrons moved by up to 0.5. At the same structures, 16 r²SCAN levels differed in VASP by 0.04 eV, and 47 formation energies by 0.08 (root mean squares; 3 and 6% of that gap). At 15 sites this defect's formation energy at +1 was higher there, by 0.13 eV (9%) on average, for a reason that we haven't traced. From each method's conduction edge, 27 two-electron levels of added O, and of N, F or Cl in an O's place, lay on average 0.60 eV higher in r²SCAN than in the RPA with G₀W₀'s edge, and 0.42 higher in HSE06 (20 and 14% of G₀W₀'s gap). DD-PBE0's and HISS's differed from the RPA's by 2 and 4% of it (root mean squares).", "lab_check": "No energy or level of this defect in an amorphous film was compared with a measurement, so those and their trends with composition are unchecked. In crystals, the enthalpies of making ZnCl₂, GaCl₃ and InCl₃ from their metals' oxides and Cl₂, with O₂ given off, were compared with measured ones, at 298 K and with r²SCAN's harmonic modes. HSE06's were 0.06 eV off for each Cl (a root mean square; 25% of these small enthalpies), within our bar of 0.2 eV, r²SCAN's 28%, DD-PBE0's 24% and HISS's 9%. HSE06's changes between metals were off by 12% of the measured changes, within our bar of 50%. None has dispersion, which would lower these open crystals, so errors may cancel there. HSE06's gap of amorphous InGaZnO₄ is 21% under measured ones, and DD-PBE0's and HISS's are 8 to 9% over.", "cell": {"atoms": "In40 Ga8 Zn24 O96", "side_Å": 12.97, "film's_density_g/cm³": 6.31}, "site": "cell 5, site 83 (InGaZn), an O that was chosen at random, apart from its cell's others", "that_O_in_the_perfect_film": {"its_metals_(and_how_many_O_each_has)": "Ga at 1.79 Å (4 O), Zn at 1.88 Å (4 O), In at 2.10 Å (6 O)", "Bader_charge_e": -1.32, "electron's_potential_energy_over_the_mean_at_O_eV": 0.53, "atoms_within_3.5_Å_of_it_xyz": "O 0.00 0.00 0.00; Ga -1.42 -1.01 -0.44; Zn -0.18 1.71 0.75; In 2.04 -0.11 -0.50; O 1.71 2.02 0.22; O -1.29 -2.33 0.83; O -2.91 0.04 -0.43; O 1.80 -2.28 -0.54; O -1.14 -1.73 -2.14; O 1.65 0.53 -2.49; O 2.81 -0.38 1.47; O -1.56 2.90 -0.04; O -1.09 1.23 -2.92; Zn 0.10 -0.48 -3.32; O -0.91 2.00 2.56; In 0.62 -3.26 1.02"}, "cell's_gap_eV": {"r²SCAN": 0.99, "HSE06": 2.06, "DD-PBE0": 2.79, "HISS": 2.96, "HSE06, relaxed": 2.12}, "calculated_static_permittivity_in_the_correction": 14.3, "charges": [{"charge": "+1", "starting_structures": "23", "it_is": "a chloride ion", "its_anions": [{"atom": "Cl", "its_metals_(and_how_many_O_each_has)": "Zn at 2.26 Å (3 O), Ga at 2.31 Å (3 O), In at 2.75 Å (5 O)", "Bader_charge_e": -0.66}], "from_the_chosen_site_Å": 0.9, "film's_change": {"furthest_move": "O by 0.43 Å"}, "atoms_within_3.5_Å_xyz": "Cl 0.00 0.00 0.00; Zn 0.09 2.26 -0.02; Ga -1.51 -1.02 -1.41; O -1.27 -2.40 -0.29; In 2.39 0.11 -1.37; O 1.89 2.18 -0.66; O -0.72 2.35 1.77; O 3.03 -0.16 0.63; O 1.17 -2.11 1.97; O 1.94 -2.00 -1.38; O -2.82 0.20 -1.38; In 0.74 -3.09 0.14; Zn 2.24 -0.58 2.36; In -2.35 1.06 2.34", "its_own_atoms'_wavenumbers_cm⁻¹": [336, 216, 144], "formation_energy_eV": {"r²SCAN": 1.62, "HSE06": 1.95, "DD-PBE0": 2.26, "HISS": 2.44, "HSE06, relaxed": 1.99}, "of_which_the_images'_correction_in_r²SCAN_eV": 0.1, "to_add_for_a_free_energy_eV": {"against": "1 bar of Cl₂ and 0.2 bar of O₂", "100 °C": -0.04}}, {"charge": "−1", "starting_structures": "45, of which 31 shared their charge with a band, or had no bond to hold it", "it_is": "a chloride ion, with two electrons trapped near it", "its_anions": [{"atom": "Cl", "its_metals_(and_how_many_O_each_has)": "Zn at 2.26 Å (3 O), Ga at 2.29 Å (3 O), In at 2.69 Å (5 O)", "Bader_charge_e": -0.67}], "trapped_electrons": {"of_the_highest_filled_level": "In with 4 O has 22% (and gains 0.67 e), In with 5 O has 13% (and gains 0.36 e)", "closest_of_those_metals": "In–In at 2.95 Å, against 3.61 in the perfect film"}, "from_the_chosen_site_Å": 0.73, "film's_change": {"furthest_move": "O by 2.21 Å", "move_over_0.5_Å": "4 O", "bonds_broken": "1 In–O", "bonds_made": "4 In–O and 1 Zn–O"}, "atoms_within_3.5_Å_xyz": "Cl 0.00 0.00 0.00; Zn 0.07 2.25 0.18; Ga -1.60 -1.02 -1.28; In 2.44 0.09 -1.15; O -1.38 -2.40 -0.16; O 1.87 2.20 -0.50; O 1.88 -2.01 -1.21; O -0.72 2.28 1.96; In 0.65 -3.04 0.35; O 3.00 -0.21 0.87; O 0.97 -2.03 2.19; O -2.94 0.15 -1.13; Zn 2.15 -0.57 2.58; O -1.03 -1.52 -2.91", "its_own_atoms'_wavenumbers_cm⁻¹": [339, 224, 149], "trapped_electrons'_Kohn–Sham_level_from_the_conduction_edge_eV": {"r²SCAN": -0.12, "HSE06": -0.61, "DD-PBE0": -1.28, "HISS": -1.06}, "formation_energy_eV": {"r²SCAN": 3.82, "HSE06": 3.95, "DD-PBE0": 3.63, "HISS": 3.96}, "of_which_the_images'_correction_in_r²SCAN_eV": 0.04, "to_add_for_a_free_energy_eV": {"against": "1 bar of Cl₂ and 0.2 bar of O₂", "100 °C": -0.03}}], "between_the_charges'_forms_in_r²SCAN_Å": {"+1 and −1": 0.2}, "levels_from_the_conduction_edge_eV": {"(+1/−1)": {"r²SCAN": 1.1, "HSE06": 1.0, "DD-PBE0": 0.69, "HISS": 0.76}}, "stablest_of_these_charges_at_the_conduction_edge,_before_any_hop": {"r²SCAN": "+1", "HSE06": "+1", "DD-PBE0": "+1", "HISS": "+1"}, "those_methods_agree_on_it": true, "formation_energy_of_this_site's_bare_vacancy,_before_any_settling_elsewhere,_by_charge_eV": {"+2": {"r²SCAN": 2.34, "HSE06": 2.53, "DD-PBE0": 3.2, "HISS": 3.66, "HSE06, relaxed": 2.66}, "0": {"r²SCAN": 3.41, "HSE06": 3.23, "DD-PBE0": 3.25, "HISS": 3.66, "HSE06, relaxed": 3.2}}, "energy_of_filling_it_from_½Cl₂,_with_electrons_at_the_conduction_edge_eV": {"from charge 0 to +1": {"r²SCAN": -1.79, "HSE06": -1.28, "DD-PBE0": -0.99, "HISS": -1.22, "HSE06, relaxed": -1.22}, "from charge +2 to +1": {"r²SCAN": -0.72, "HSE06": -0.58, "DD-PBE0": -0.94, "HISS": -1.22, "HSE06, relaxed": -0.67}}, "if_it_parts_into_that_vacancy_and_a_distant_ion": {"added_ions_compared_in_this_cell": 1, "formation_energy_of_the_lowest_at_−1_eV": {"r²SCAN": -1.19, "HSE06": -1.12, "DD-PBE0": -1.47, "HISS": -1.88}, "its_sum_with_the_neutral_vacancy's_eV": {"r²SCAN": 2.22, "HSE06": 2.11, "DD-PBE0": 1.78, "HISS": 1.78}, "that_sum_over_the_searched_form_at_−1_eV": {"r²SCAN": -1.6, "HSE06": -1.84, "DD-PBE0": -1.85, "HISS": -2.17}, "level_(+1/−1)_with_that_sum,_from_the_conduction_edge_eV": {"r²SCAN": 0.3, "HSE06": 0.08, "DD-PBE0": -0.24, "HISS": -0.33}}, "notes": ["At charge −1, in r²SCAN, the highest filled level lies over the conduction edge or within 0.3 eV of it, so in a larger cell the band may take its electrons.", "At charge −1, relaxing in HSE06 led to another structure, with a move of 1.2 Å, so that has no value.", "In r²SCAN, HSE06, DD-PBE0 and HISS it's a shallow donor here, unless the ion can leave its site behind, and this form at −1 is at most metastable."], "note_on_the_runs": "A run of rough relaxations has up to four, with the time of all and the steps of the longest.", "run_times": ["rough r²SCAN relaxations of a search, in our DFT code, 28 runs (168 atoms): 125 to 3,598 s each on 4 vCPUs (AMD EPYC, Intel Xeon).", "relaxations with a learned potential, and not DFT (168 atoms): 9 s on one shared H100.", "r²SCAN relaxation and single point, in our DFT code, 3 runs (168 atoms): 263 to 377 s each on 8 vCPUs (AMD EPYC, AMD EPYC 9755).", "single points in HSE06, DD-PBE0, HISS, with the search for lower states, in our DFT code, 2 runs (168 atoms): 40 to 57 s each on one H100.", "HSE06 relaxation and single point, in our DFT code, 2 runs (168 atoms): 29 to 41 s each on one H100.", "r²SCAN force constants by finite differences, in our DFT code, 3 runs (168 atoms): 206 to 375 s each on 8 vCPUs (AMD EPYC).", "the molecule Cl₂ in each method, with its modes, in our DFT code (2 atoms): 215 s on 8 vCPUs (AMD EPYC 9755).", "the molecule O₂ in each method, in our DFT code (2 atoms): 43 s on one H200.", "rough r²SCAN relaxations of a search, in our DFT code (168 atoms): 63 s on 8 vCPUs (AMD EPYC).", "single points in HSE06, DD-PBE0, HISS, with the search for lower states, in our DFT code (168 atoms): 54 s on one H200.", "HSE06 relaxation and single point, in our DFT code (168 atoms): 24 s on one H200.", "single points in r²SCAN, HSE06, DD-PBE0, HISS, with the search for lower states, in our DFT code (168 atoms): 136 s on one H200.", "single points in HSE06, with the search for lower states, in our DFT code (168 atoms): 36 s on one H200."]}